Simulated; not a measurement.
{"formula": "Sr6RhIr", "space_group": "Amm2", "property": "electric field gradients and quadrupole couplings", "method": {"name": "r²SCAN+rVV10", "program": "dft", "known_error": "These runs use's own PAW data, which differ from the ground state's."}, "notes": ["The gradients are for atoms at rest. Vzz is the tensor's principal value of largest size. A coupling is the size of eQVzz/h, for the isotope's tabulated quadrupole moment Q (Stone, IAEA, INDC(NDS)-0833, 2021). A site's number counts its element's sites in the structure's order.", "Spin–orbit coupling is left out, which can move the gradients at and beside Ir. In our tests it moved some heavy elements' by next to nothing, and Bi's in Bi₂Se₃ by over half."], "caution": "Some of these results are doubtful; see the notes after them.", "structure": {"cell": {"a": 9.902, "b": 4.255, "c": 13.741}, "sites": [["Sr", "2a", 0, 0, 0], ["Sr", "2b", 0.5, 0, 0.1767], ["Sr", "4c", 0.1805, 0, 0.7409], ["Sr", "4c", 0.3241, 0, 0.4346], ["Rh", "2a", 0, 0, 0.3461], ["Ir", "2b", 0.5, 0, 0.8294]], "relaxed_in": "r²SCAN+rVV10", "starting_structure": "a calculated one from the Open Quantum Materials Database"}, "values": {"sites": {"Sr1": {"Vzz_1e21_V_per_m2": 4.37, "asymmetry": 0.25, "isotope": "87Sr", "quadrupole_coupling_size_MHz": 32.2, "highest_NQR_line_MHz": 5.35}, "Sr2": {"Vzz_1e21_V_per_m2": 4.67, "asymmetry": 0.29, "isotope": "87Sr", "quadrupole_coupling_size_MHz": 34.4, "highest_NQR_line_MHz": 5.7}, "Sr3": {"Vzz_1e21_V_per_m2": 3.08, "asymmetry": 0.3, "isotope": "87Sr", "quadrupole_coupling_size_MHz": 22.7, "highest_NQR_line_MHz": 3.75}, "Sr4": {"Vzz_1e21_V_per_m2": 3.32, "asymmetry": 0.17, "isotope": "87Sr", "quadrupole_coupling_size_MHz": 24.5, "highest_NQR_line_MHz": 4.07}, "Rh": {"Vzz_1e21_V_per_m2": -1.96, "asymmetry": 0.52}, "Ir": {"Vzz_1e21_V_per_m2": -5.11, "asymmetry": 0.48, "Vzz_axis": "along a", "isotope": "191Ir", "quadrupole_coupling_size_MHz": 101, "highest_NQR_line_MHz": 52.3}}}, "ground_state": {"method": "r²SCAN+rVV10", "program": "dft", "energy_above_hull_meV_per_atom": 31, "magnetic_order": null}, "notes_on_the_results": {"notes": ["By Löwdin's projections in the DFT code, Ir's d orbitals hold 8.36 electrons, and dxy + dx²−y² − (dxz + dyz)/2 − dz² is +0.02, with z along the axis of Vzz. These counts move charge from anions to cations, so they compare only between sites with like neighbours, and to about 0.03 electron. A positive imbalance makes Vzz more positive, but uneven p orbitals, which aren't counted, often outweigh it.", "The gradient at Ir is less sure than the known error says.", "At Sr1, Sr2, Sr3, Sr4 and Rh, a coarser mesh of k-points may change the gradient by up to a quarter, or by 0.04 × 10²¹ V/m² where it is small."]}, "run_times": {"this_property": ["r²SCAN+rVV10 single point with electric field gradients (8 atoms, 1,500 k-points): 5.9 min on 4 vCPUs (Intel Xeon).", "r²SCAN+rVV10 single point with electric field gradients on a coarser k-mesh as a check (8 atoms, 750 k-points): 4.0 min on 4 vCPUs (Intel Xeon).", "r²SCAN+rVV10 single point (8 atoms, 324 k-points): 23 s on 16 vCPUs (AMD EPYC).", "Together these used 46 vCPU-minutes."]}}